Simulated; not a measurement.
{"formula": "CaLa2NbO6", "space_group": "R-3", "property": "relaxed structure and formation energy", "method": {"name": "r²SCAN", "program": "dft", "known_error": "On oxides and halides in our tests, it missed measured formation enthalpies by 0.07 eV per atom and volumes by 1% on average. Its competing phases and elements may have used any of our builds. Put on one zero, their energies agreed within 0.13 meV per atom in nine of ten, but about one magnetic run in fifty ended in another state."}, "notes": ["A learned potential took the relaxation's first steps, and DFT finished it. No distortion of lower symmetry was looked for, except any that an order of spins or orbitals brings, so the crystal may be unstable against one.", "The hull is built from a list of measured and predicted phases of these elements, in the same method. Most of those were relaxed by a learned potential and then loosely by DFT, which in a few left the potential's cell as it was.", "In our tests the cohesive energies of 22 transition metals missed by 0.4 eV per atom on average, and a compound carries its elements' errors in proportion.", "Through its 6 O, Ca shares faces with 2 La, edges with 6 La, and corners with 6 Nb. Through its 9 O, La shares faces with 1 Ca and 1 Nb, edges with 3 Ca, 6 La and 3 Nb, and corners with 6 La. Through its 6 O, Nb shares faces with 2 La, edges with 6 La, and corners with 6 Ca.", "Our list of phases has no other structure of this formula, so none was compared.", "r²SCAN can choose the wrong magnetic order, or give one to a crystal that really has none."], "caution": "Some of these results are doubtful; see the notes after them.", "structure": {"cell": {"a": 6, "c": 13.705}, "sites": [["Ca", "3a", 0, 0, 0], ["La", "6c", 0, 0, 0.2645], ["Nb", "3b", 0, 0, 0.5], ["O", "18f", 0.0294, 0.408, 0.2497]], "relaxed_in": "r²SCAN", "before_relaxation": {"source": "a calculated one from the Alexandria database", "space_group": "R-3", "cell": {"a": 6.05, "c": 13.948}, "sites": [["Ca", "3a", 0, 0, 0], ["La", "6c", 0, 0, 0.2696], ["Nb", "3b", 0, 0, 0.5], ["O", "18f", 0.0327, 0.4063, 0.2512]]}}, "values": {"formation_energy_eV_per_atom": -3.35, "energy_above_hull_meV_per_atom": 74, "cohesive_energy_eV_per_atom": 6.69, "band_gap_eV": 0.81, "gap_is_direct": false, "least_direct_gap_eV": 1.02, "density_g_per_cm3": 5.91, "volume_Å3_per_atom": 14.24, "magnetic_order": "ferromagnetic", "kind_of_order_is_decided_in_this_method": false, "net_moment_μB_per_formula_unit": 1.0, "dimensions_of_bonding": 3, "is_polar": false, "nearest_neighbours_Å": {"Nb–O": 2.05, "Ca–O": 2.3, "La–O": 2.37}, "neighbours": {"Ca": "6 O at 2.30 Å [CaO₆ octahedron, angles 83 to 97°]", "La": "9 O (3 at 2.37, 3 at 2.70 and 3 at 3.18 Å) [3 more O at 3.65 Å]", "Nb": "6 O at 2.05 Å [NbO₆ octahedron]", "O": "1 Nb at 2.05 Å, 1 Ca at 2.30 Å and 3 La (1 at 2.37, 1 at 2.70 and 1 at 3.18 Å)"}, "shortest_distances_of_other_pairs_Å": {"La–Nb": 3.23, "Ca–La": 3.59, "La–La": 3.94}, "lowest_mixture_of_other_formulas": [{"formula": "La3NbO7", "space_group": "Pnma", "share_of_atoms": 0.733, "formation_energy_eV_per_atom": -3.578, "structure_is_from": "the Materials Project"}, {"formula": "CaO", "space_group": "Fm-3m", "share_of_atoms": 0.178, "formation_energy_eV_per_atom": -3.219, "structure_is_from": "the Materials Project"}, {"formula": "CaNb2O4", "space_group": "Pbcm", "share_of_atoms": 0.078, "formation_energy_eV_per_atom": -2.928, "structure_is_from": "the Materials Project"}, {"formula": "Nb", "share_of_atoms": 0.011}], "energy_above_that_mixture_meV_per_atom": 74}, "notes_on_the_results": {"notes": ["Another state ties with parallel spins, which are shown by convention.", "The formation energy is relative to fcc Ca, double hcp La, bcc Nb and O₂ molecules.", "The magnetic order is undecided, since the lowest states are too close to rank with confidence.", "The gap depends on the order: in r²SCAN and on the same k-points, another state, with opposed spins and no net moment, has a gap that is 0.14 eV wider.", "The band gap runs from the top of the valence bands at the zone-boundary point k = (0, 0, 1.5) in the majority spin to the bottom of the conduction bands at Γ in the other. The least direct gap within one spin lies at a point near k = (0.4, −0.05, 1.36). Here k is in the reciprocal axes of the conventional cell.", "Without a U, the gap in r²SCAN of a compound with moments on an open d shell can be several times too narrow."]}, "run_times": {"relaxation_and_ground_state": ["The learned potential PET-MAD, first guess at the structure, which DFT may not use (10 atoms): 11 s on 4 vCPUs (AMD EPYC).", "r²SCAN single point, 6 runs: from 6 s (10 atoms, 80 k-points, light settings) to 11 s (20 atoms, 49 k-points, spin-polarised, light settings) on 4 vCPUs (AMD EPYC), summing to 53 s.", "r²SCAN single point, 5 runs (spin-polarised): from 4 s (20 atoms, 40 k-points, light settings) to 11 s (20 atoms, 200 k-points) on 16 vCPUs, summing to 40 s.", "r²SCAN relaxation (10 atoms, 5×5×5 k-mesh, spin-polarised, 7 steps): 10 s on 16 vCPUs (AMD EPYC).", "r²SCAN single point with band energies, 2 runs (10 atoms, 400 k-points, spin-polarised): 13 s (bands at 21 k-points) and 18 s (bands at 172 k-points) on 16 vCPUs (AMD EPYC).", "Together these used 26 vCPU-minutes."]}}